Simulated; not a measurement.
{"formula": "Cu3GaSe4", "space_group": "I-42m", "property": "relaxed structure and formation energy", "method": {"name": "r²SCAN", "program": "dft", "known_error": "On compounds other than oxides and halides in our tests, it missed measured formation enthalpies by 0.06 eV per atom and volumes by 1.6% on average. Its competing phases and elements may have used one too. Put on one zero, their energies agreed within 0.13 meV per atom in nine of ten, but about one magnetic run in fifty ended in another state."}, "notes": ["A learned potential took the relaxation's first steps, and DFT finished it. No distortion of lower symmetry was looked for, except any that an order of spins or orbitals brings, so the crystal may be unstable against one.", "The hull is built from a list of measured and predicted phases of these elements, in the same method. Most of those were relaxed by a learned potential and then loosely by DFT, which in a few left the potential's cell as it was.", "In our tests the cohesive energies of 22 transition metals missed by 0.4 eV per atom on average, and a compound carries its elements' errors in proportion.", "The states at the Fermi level are averaged over about 0.1 eV.", "A label such as Cu1 counts that element's sites, in the structure's order.", "The formation energy is relative to fcc Cu, α-Ga and trigonal Se.", "Our list of phases has no other structure of this formula, so none was compared."], "values": {"formation_energy_eV_per_atom": -0.399, "energy_above_hull_meV_per_atom": 0, "cohesive_energy_eV_per_atom": 3.48, "band_gap_eV": 0.0, "states_at_fermi_level_per_eV_per_atom": 0.71, "unenhanced_sommerfeld_coefficient_mJ_per_K2_per_mol_of_atoms": 1.67, "density_g_per_cm3": 5.7, "volume_Å3_per_atom": 20.97, "magnetic_order": "none", "dimensions_of_bonding": 3, "is_polar": false, "nearest_neighbours_Å": {"Cu–Se": 2.38, "Ga–Se": 2.42}, "neighbours": {"Cu1": "4 Se at 2.38 Å [CuSe₄ tetrahedron]", "Cu2": "4 Se at 2.38 Å [CuSe₄ tetrahedron]", "Ga": "4 Se at 2.42 Å [GaSe₄ tetrahedron]", "Se": "3 Cu at 2.38 Å and 1 Ga at 2.42 Å"}, "shortest_distances_of_other_pairs_Å": {"Cu–Cu": 3.88, "Cu–Ga": 3.88}, "lowest_mixture_of_other_formulas": [{"formula": "Cu2GaSe3", "space_group": "Cc", "share_of_atoms": 0.75, "formation_energy_eV_per_atom": -0.463, "structure_is_from": "OQMD"}, {"formula": "CuSe", "space_group": "P-3m1", "share_of_atoms": 0.25, "formation_energy_eV_per_atom": -0.203, "structure_is_from": "our own calculations"}], "energy_above_that_mixture_meV_per_atom": -1}, "structure": {"cell": {"a": 5.488, "c": 11.137}, "sites": [["Cu", "2a", 0, 0, 0], ["Cu", "4d", 0, 0.5, 0.25], ["Ga", "2b", 0, 0, 0.5], ["Se", "8i", 0.2461, 0.2461, 0.1268]], "relaxed_in": "r²SCAN", "before_relaxation": {"source": "a calculated one from the Open Quantum Materials Database", "space_group": "I-42m", "cell": {"a": 5.553, "c": 11.227}, "sites": [["Cu", "2a", 0, 0, 0], ["Cu", "4d", 0, 0.5, 0.25], ["Ga", "2b", 0, 0, 0.5], ["Se", "8i", 0.2455, 0.2455, 0.1271]]}}, "notes_on_the_results": {"notes": ["Through its 4 Se, each Cu shares corners with 8 Cu (Cu–Se–Cu 109 to 111°) and 4 Ga. Through its 4 Se, Ga shares corners with 12 Cu.", "The relaxed crystal is itself among the listed phases, one from OQMD.", "No lower state came from starting with parallel or opposed spins."]}, "run_times": {"relaxation_and_ground_state": ["The learned potential PET-MAD, first guess at the structure, which DFT may not use (8 atoms): 10 s on 4 vCPUs (Intel Xeon).", "r²SCAN single point, 9 runs (8 atoms): from 8 s (200 k-points, light settings) to 27 s (200 k-points, spin-polarised, light settings) on 4 vCPUs, summing to 2.3 min.", "r²SCAN single point, 3 runs (16 atoms, spin-polarised, light settings): from 10 s (100 k-points) to 27 s (128 k-points) on 16 vCPUs (AMD EPYC), summing to 53 s.", "r²SCAN relaxation (8 atoms, 245 k-points, 4 steps): 3 s on one H100 GPU.", "r²SCAN relaxation (8 atoms, 600 k-points, 4 steps): 45 s on 4 vCPUs (Intel Xeon Platinum 8488C).", "r²SCAN single point with band energies (8 atoms, 245 k-points, bands at 114 k-points): 30 s on 4 vCPUs (Intel Xeon Platinum 8124M).", "Together these used 29 vCPU-minutes and 3 s of an H100."]}}